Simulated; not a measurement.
{"formula": "AsSeBr", "space_group": "P2_1/m", "property": "spin–orbit splittings at the band edges", "method": {"name": "r²SCAN with spin–orbit coupling", "program": "dft", "known_error": "In our tests on 11 semiconductors with no atom heavier than tellurium, r²SCAN's split-off energies were typically 5% under the measured ones (in Carrier and Wei, arXiv:cond-mat/0403409), while its gaps are usually too narrow, and its spin splittings have had only one test against measurement (Sakano et al., arXiv:1205.3005)."}, "notes": ["The bands, and so the gap, were made self-consistent with spin–orbit coupling, with no atom moved.", "The crystal has an inversion, which with time reversal keeps every level twofold, so no band's spins are split.", "Coordinates of k are in the reciprocal axes of the conventional cell.", "The remaining notes are on the crystal's structure and ground state.", "The gap in r²SCAN+rVV10 is typically 20 to 30% too narrow, by our tests."], "values": {"r²SCAN_gap_without_the_coupling_eV": 1.23, "r²SCAN_gap_with_the_coupling_eV": 1.21, "valence_top_at": "near k = (0.49, 0.12, 0.01)", "conduction_bottom_at": "near k = (0.44, 0, −0.06)", "valence_spin_splitting_meV": 0, "valence_spin_splitting_coefficient_α_eV_Å": 0, "conduction_spin_splitting_meV": 0, "conduction_spin_splitting_coefficient_α_eV_Å": 0}, "structure": {"cell": {"a": 6.622, "b": 3.782, "c": 6.366, "beta": 91.09}, "sites": [["As", "2e", 0.2258, 0.25, 0.4985], ["Se", "2e", 0.9184, 0.25, 0.2663], ["Br", "2e", 0.6029, 0.25, 0.7756]], "relaxed_in": "r²SCAN+rVV10", "starting_structure": "a calculated one, made by putting other elements into a structure from the Materials Project or the Crystallography Open Database and relaxing it with the learned potential PET-OMat"}, "ground_state": {"method": "r²SCAN+rVV10", "program": "dft", "energy_above_hull_meV_per_atom": 11, "magnetic_order": "none"}, "notes_on_the_results": {"notes": ["Without the coupling, neither edge is a threefold level that lies clear of the other bands, so no split-off energy is given.", "The remaining notes are on the crystal's structure and ground state.", "The crystal lies 11 meV per atom above another structure of this formula, one built by analogy with a form of AsSeI, in space group P2_1/c, whose strongest bonds, judged by their lengths, form chains."]}, "run_times": {"this_property": ["r²SCAN single point, 2 runs (6 atoms): 5 s (54 k-points) and 13 s (224 k-points) on 4 vCPUs (Intel Xeon).", "r²SCAN single point with band energies, 4 runs (6 atoms, 54 k-points): from 5 s (bands at 10 k-points) to 16 s (bands at 39 k-points) on 4 vCPUs (Intel Xeon), summing to 38 s.", "r²SCAN+SOC single point with band energies (6 atoms, 54 k-points, with a search for the band edges over many further k-points): 8 s on 16 vCPUs (Intel Xeon).", "Together these used 5.9 vCPU-minutes."]}}